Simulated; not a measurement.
{"formula": "Ta4CoP", "space_group": "P4/mcc", "property": "orbital make-up of the electronic states", "method": {"name": "r²SCAN, with Löwdin's projections of the states", "program": "our DFT code", "known_error": "In our tests on 61 crystals, our DFT code and VASP agreed within 0.05 eV on a centre and 1 point on a share nine times in ten, but another choice of orbitals often changes a share by 10 to 60% of itself, and typically moves a centre by 0.1 eV, or by 0.3 for an early metal's d and 0.7 for a metal's p."}, "notes": ["Our DFT code projects the states on free atoms' orbitals, made orthogonal by Löwdin's method, and our own script averages over energy, so counts and shares are approximate.", "A shell's centre is the mean energy of the middle 80% of its filled states, over all its element's atoms, and its marks are the means around their 10% and 90% points. Its count includes its share of the bonds, so a formally empty shell has one too.", "Energies are from the Fermi level, and states are counted down to −12 eV, or −17 for Ta 5d and P 3p. A shell may have gaps between its marks, so its centre is a mean and needn't be a level. Weight in a distant band can pull a mark far out, and the centre too.", "Densities of states are of both spins, and are converged to about 5%, except beside narrow peaks and in dips. Those at the Fermi level are averaged over about 0.1 eV, so beside a steep edge they take in its tail.", "The rest of the states lies in shells that aren't named, such as most elements' outer s, or in no orbital, as between the atoms. Most metals' empty p shells aren't projected on, so their neighbours' counts and shares take in part of that weight.", "These states are calculated without spin–orbit coupling, which would split Ta 5d.", "The remaining notes are on the crystal's structure and ground state.", "A real form can lie above another if it is made at high pressure or temperature. DFT can also misrank two forms, as r²SCAN puts rutile above anatase, and hcp Co above bcc.", "r²SCAN puts the magnetic metals Cr, Fe and Co too low in energy beside many of their compounds, so one that has been made can seem unstable, most of all where that element is among its competing phases."], "values": {"filled_shells": {"Ta 5d": {"electrons_per_atom": 4.1, "centre_eV": -2.45, "lower_mark_eV": -5.4, "upper_mark_eV": -0.5}, "Co 3d": {"electrons_per_atom": 7.8, "centre_eV": -2.38, "lower_mark_eV": -3.8, "upper_mark_eV": -0.9}, "P 3p": {"electrons_per_atom": 3.5, "centre_eV": -5.58, "lower_mark_eV": -9.0, "upper_mark_eV": -2.5}}, "states_at_the_fermi_level_per_eV_per_atom": 0.48, "mean_states_per_eV_per_atom_in_ranges_from_the_fermi_level": {"−1.5 to 0 eV": 0.94, "−0.3 to 0 eV": 0.72, "0 to 0.3 eV": 0.52, "0 to 1.5 eV": 0.58}, "shares_at_the_fermi_level_percent": {"Ta 5d": 72, "Co 3d": 18, "P 3p": 1, "the rest": 9}, "states_at_the_fermi_level_per_eV_per_atom_of_its_element": {"Ta 5d": 0.52, "Co 3d": 0.51, "P 3p": 0.031}}, "structure": {"cell": {"a": 6.109, "c": 4.967}, "sites": [["Ta", "8m", 0.1566, 0.3319, 0], ["Co", "2a", 0, 0, 0.25], ["P", "2c", 0.5, 0.5, 0.25]], "relaxed_in": "r²SCAN", "starting_structure": "a calculated one from the Materials Project"}, "ground_state": {"method": "r²SCAN", "program": "our DFT code", "energy_above_hull_meV_per_atom": 109, "magnetic_order": "none"}, "notes_on_the_results": {"notes": ["Within 1.5 eV of the Fermi level the density of states, per eV and atom and averaged over about 0.1 eV, is highest (1.41) at −1.10 eV. It stays above half of that from −2.38 to −0.12 eV. Within 1.5 eV of the Fermi level it is lowest (0.33) at +1.05 eV.", "The remaining notes are on the crystal's structure and ground state.", "The crystal lies 109 meV per atom above another structure of this formula, one built by analogy with a form of Ta₄CoNi, in space group I422."]}, "run_times": {"this_property": ["Our DFT code, r²SCAN single point with density of states (12 atoms, 252 k-points, 1,573-point k-mesh for the density of states): 17 s on 16 vCPUs (AMD EPYC)."]}}